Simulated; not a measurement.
{"material": "monolayer PdSe₂ on RuO₂(110)", "family": "contacts to monolayer semiconductors", "design": {"channel": "PdSe2", "contact": "RuO2", "face": null}, "system": "monolayer PdSe₂ on RuO₂(110)", "channel": "PdSe₂", "contact": "RuO₂", "contact_structure": "rutile", "contact_face": "(110)", "method": "One unstrained sheet on a slab of the contact, relaxed in r²SCAN+rVV10 by our DFT code, with 0.1 eV of Gaussian smearing, from a structure that the learned potential PET-MAD had chosen and relaxed. The free sheet's HSE06 band edges, with spin–orbit shifts from r²SCAN in VASP, are placed by the electrostatic potential at the sheet's innermost atoms. The values are the cells' weighted mean.", "check_against_measurements": {"summary": "Against published spectra of 18 monolayers on clean conductors (such as those of Bruix et al.), hole barriers were 0.20 eV off (root mean square, and 0.64 at worst), and the change from one channel to another 0.13 eV off, while three monolayer transistors' electron barriers (Xing et al. and Liu et al.) were 0.16 to 0.63 eV under the calculated ones. The change from one contact to another is much less sure: in those spectra it was 0.23 eV off, no better than predicting no change (0.20), and in devices, mostly of thicker flakes that were calculated as one sheet, it was 0.34 eV off against 0.42, a gain that rests on one laboratory's series, with only 5 of 14 large calculated changes measured at half their size or more. One more measured contact gave no result, as its relaxation didn't settle. A later comparison, with one spectrum each of MoSSe, WSSe, PtTe₂, phosphorene, arsenene and PbI₂ (such as that of Sakano et al.), was worse: their hole barriers were 0.38 eV off (0.73 for phosphorene), and a change of channel 0.41 eV, against 0.73 for predicting none. Beyond those, only the dichalcogenides of Mo and W, PtSe₂, InSe and GaSe were compared. The other properties, the metallic compounds and most of the other contacts weren't.", "properties": {"electron barrier": {"bar": "missed, with an error of 0.23 eV in a change of contact in spectra, against 0.20 for predicting no change, though it met the bar in devices and, over all the spectra, for a change of channel", "least_change_taken_as_resolved": "0.45 eV"}, "hole barrier": {"bar": "missed, with an error of 0.23 eV in a change of contact in spectra, against 0.20 for predicting no change, though it met the bar in devices and, over all the spectra, for a change of channel", "least_change_taken_as_resolved": "0.45 eV"}}, "failed": {"a barrier's change between two contacts, against spectra": "an error in a change of 0.23 eV, against a bar of 0.40 and 0.20 for predicting no change, though it beat that against devices"}}, "limits": "This is an ideal, clean and static contact to an undoped sheet, unlike a metal that is evaporated straight onto one. The free sheet's edges are moved rigidly, which leaves out the contact's screening of the gap and the mixing of their states. Barriers read from transistors can be far lower. Only pure Fe, Co and Ni have spin, and no charge density wave is looked for, though a contact's free top layer can relax into one. The sheet can shift one thin slab's work function by up to about 0.3 eV.", "caution": "Some of these results are doubtful; see the notes after them.", "definitions": "The electron barrier is the sheet's conduction edge less the Fermi level, and the hole barrier the Fermi level less its valence edge. The spacing is between the two facing planes of atoms. The work of separation parts the two without letting either relax.", "free_sheet": {"structure": "pentagonal", "lattice_A": [5.642, 5.847], "ionisation_energy_eV": 5.971, "electron_affinity_eV": 3.726}, "values": {"electron_barrier_eV": 1.264, "hole_barrier_eV": 0.981, "work_function_of_slab_underside_eV": 5.521, "vacuum_level_change_on_adding_sheet_eV": -0.428, "rigid_work_of_separation_J_per_m2": 0.637, "spacing_between_outer_planes_A": 1.919}, "cells": [{"contact_thickness": "9 planes", "contact_strains": [0.0402, 0.0106], "area_A2": 164.92, "weight": 0.5, "values": {"electron_barrier_eV": 1.083, "hole_barrier_eV": 1.162, "work_function_of_slab_underside_eV": 5.516, "vacuum_level_change_on_adding_sheet_eV": -0.579, "rigid_work_of_separation_J_per_m2": 0.713, "spacing_between_outer_planes_A": 1.863}, "largest_force_eV_per_A": 0.022, "structure_from_learned_potential": {"cell_A": [[-11.283, 5.847, 0.0], [-5.642, -11.693, 0.0], [0.0, 0.0, 26.276]], "symbols": ["Se", "Se", "Pd", "Pd", "Se", "Se", "Se", "Se", "Pd", "Pd", "Se", "Se", "Se", "Se", "Pd", "Pd", "Se", "Se", "Se", "Se", "Pd", "Pd", "Se", "Se", "Se", "Se", "Pd", "Pd", "Se", "Se", "O", "O", "O", "O", "O", "O", "O", "O", "O", "O", "O", "O", "O", "O", "O", "O", "O", "O", "O", "O", "O", "O", "O", "O", "Ru", "Ru", "Ru", "Ru", "Ru", "Ru", "Ru", "Ru", "Ru", "Ru", "Ru", "Ru", "Ru", "Ru", "Ru", "Ru", "O", "O", "O", "O", "O", "O", "O", "O", "O", "O", "O", "O", "O", "O", "O", "O", "O", "O", "O", "O", "O", "O", "O", "O", "O", "O", "O", "O", "O", "O", "O", "O", "Ru", "Ru", "Ru", "Ru", "Ru", "Ru", "Ru", "Ru", "Ru", "Ru", "Ru", "Ru", "Ru", "Ru", "Ru", "Ru", "O", "O", "O", "O", "O", "O", "O", "O", "O", "O", "O", "O", "O", "O", "O", "O", "O", "O", "O", "O", "O", "O", "O", "O", "O", "O", "O", "O", "O", "O", "O", "O", "Ru", "Ru", "Ru", "Ru", "Ru", "Ru", "Ru", "Ru", "Ru", "Ru", "Ru", "Ru", "Ru", "Ru", "Ru", "Ru", "O", "O", "O", "O", "O", "O", "O", "O"], "positions_A": [[-28.644, -10.929, 18.706], [-27.086, -8.014, 18.81], [-26.355, -10.259, 18.241], [-23.467, -7.374, 18.507], [-25.59, -6.726, 17.528], [-24.06, -9.622, 17.849], [-28.668, -5.113, 18.343], [-27.059, -2.272, 18.638], [-26.349, -4.48, 17.941], [-23.444, -1.584, 18.198], [-25.567, -0.884, 17.386], [-24.004, -3.9, 17.579], [-22.747, -11.008, 19.262], [-21.185, -8.054, 19.055], [-20.735, -10.265, 18.111], [-17.937, -7.289, 17.887], [-20.265, -6.6, 17.386], [-18.675, -9.409, 16.997], [-22.908, -5.121, 19.276], [-21.265, -2.15, 19.114], [-20.721, -4.401, 18.392], [-17.804, -1.513, 18.41], [-20.021, -0.804, 17.583], [-18.495, -3.701, 17.667], [-17.203, -5.201, 18.945], [-15.579, -2.342, 19.042], [-15.103, -4.479, 17.916], [-12.278, -1.532, 17.683], [-14.614, -0.867, 17.277], [-12.899, -3.832, 16.994], [-11.27, -1.439, 15.487], [-8.568, 4.402, 15.697], [-8.461, -2.965, 15.515], [-5.575, 2.985, 15.471], [-5.628, -4.38, 15.465], [-2.855, 1.396, 15.499], [-2.776, -5.795, 15.49], [-0.028, -0.01, 15.492], [-11.79, 1.057, 14.343], [-14.682, -4.752, 14.398], [-8.993, -0.371, 14.397], [-11.82, -6.217, 14.426], [-6.179, -1.818, 14.427], [-8.988, -7.685, 14.378], [-3.388, -3.291, 14.366], [-6.195, -9.14, 14.416], [-13.576, -2.528, 14.384], [-10.726, 3.275, 14.408], [-10.717, -4.033, 14.419], [-7.89, 1.843, 14.4], [-7.904, -5.488, 14.412], [-5.093, 0.374, 14.405], [-5.091, -6.935, 14.405], [-2.258, -1.122, 14.387], [-12.666, -0.733, 14.346], [-9.942, 5.136, 14.356], [-9.863, -2.219, 14.419], [-6.987, 3.65, 14.365], [-7.042, -3.645, 14.409], [-4.218, 2.19, 14.409], [-4.248, -5.094, 14.363], [-1.422, 0.71, 14.396], [-9.849, 1.454, 14.282], [-12.694, -4.371, 14.381], [-7.038, 0.005, 14.284], [-9.859, -5.857, 14.292], [-4.212, -1.455, 14.306], [-7.044, -7.31, 14.281], [-1.406, -2.982, 14.351], [-4.241, -8.766, 14.283], [-11.283, -1.462, 13.145], [-8.462, 4.385, 13.145], [-8.462, -2.923, 13.145], [-5.642, 2.923, 13.145], [-5.642, -4.385, 13.145], [-2.821, 1.462, 13.145], [-2.821, -5.847, 13.145], [0.0, 0.0, 13.145], [-12.694, -4.385, 12.423], [-9.873, 1.462, 12.423], [-9.873, -5.847, 12.423], [-7.052, 0.0, 12.423], [-7.052, -7.308, 12.423], [-4.231, -1.462, 12.423], [-4.231, -8.77, 12.423], [-1.41, -2.923, 12.423], [-13.242, -1.868, 11.217], [-10.422, 3.978, 11.217], [-10.422, -3.33, 11.217], [-7.601, 2.516, 11.217], [-7.601, -4.792, 11.217], [-4.78, 1.055, 11.217], [-4.78, -6.253, 11.217], [-1.959, -0.407, 11.217], [-14.965, -5.44, 11.217], [-12.145, 0.407, 11.217], [-12.145, -6.901, 11.217], [-9.324, -1.055, 11.217], [-9.324, -8.363, 11.217], [-6.503, -2.516, 11.217], [-6.503, -9.825, 11.217], [-3.682, -3.978, 11.217], [-14.104, -3.654, 11.213], [-11.283, 2.192, 11.213], [-11.283, -5.116, 11.213], [-8.462, 0.731, 11.213], [-8.462, -6.577, 11.213], [-5.642, -0.731, 11.213], [-5.642, -8.039, 11.213], [-2.821, -2.192, 11.213], [-11.283, -1.462, 11.213], [-8.462, 4.385, 11.213], [-8.462, -2.923, 11.213], [-5.642, 2.923, 11.213], [-5.642, -4.385, 11.213], [-2.821, 1.462, 11.213], [-2.821, -5.847, 11.213], [0.0, 0.0, 11.213], [-12.694, -4.385, 9.976], [-9.873, 1.462, 9.976], [-9.873, -5.847, 9.976], [-7.052, 0.0, 9.976], [-7.052, -7.308, 9.976], [-4.231, -1.462, 9.976], [-4.231, -8.77, 9.976], [-1.41, -2.923, 9.976], [-8.462, 4.385, 9.313], [-11.283, -1.462, 9.313], [-5.642, 2.923, 9.313], [-8.462, -2.923, 9.313], [-2.821, 1.462, 9.313], [-5.642, -4.385, 9.313], [0.0, 0.0, 9.313], [-2.821, -5.847, 9.313], [-14.653, -4.792, 7.996], [-11.832, 1.055, 7.996], [-11.832, -6.253, 7.996], [-9.011, -0.407, 7.996], [-9.011, -7.715, 7.996], [-6.19, -1.868, 7.996], [-6.19, -9.177, 7.996], [-3.37, -3.33, 7.996], [-10.734, 3.33, 7.996], [-13.555, -2.516, 7.996], [-7.914, 1.868, 7.996], [-10.734, -3.978, 7.996], [-5.093, 0.407, 7.996], [-7.914, -5.44, 7.996], [-2.272, -1.055, 7.996], [-5.093, -6.901, 7.996], [-9.873, 5.116, 8.073], [-12.694, -0.731, 8.073], [-7.052, 3.654, 8.073], [-9.873, -2.192, 8.073], [-4.231, 2.192, 8.073], [-7.052, -3.654, 8.073], [-1.41, 0.731, 8.073], [-4.231, -5.116, 8.073], [-12.694, -4.385, 8.073], [-9.873, 1.462, 8.073], [-9.873, -5.847, 8.073], [-7.052, 0.0, 8.073], [-7.052, -7.308, 8.073], [-4.231, -1.462, 8.073], [-4.231, -8.77, 8.073], [-1.41, -2.923, 8.073], [-8.462, 4.385, 7.0], [-11.283, -1.462, 7.0], [-5.642, 2.923, 7.0], [-8.462, -2.923, 7.0], [-2.821, 1.462, 7.0], [-5.642, -4.385, 7.0], [0.0, 0.0, 7.0], [-2.821, -5.847, 7.0]]}, "structure_after_dft": {"cell_A": [[-11.283, 5.847, 0.0], [-5.642, -11.693, 0.0], [0.0, 0.0, 26.276]], "symbols": ["Se", "Se", "Pd", "Pd", "Se", "Se", "Se", "Se", "Pd", "Pd", "Se", "Se", "Se", "Se", "Pd", "Pd", "Se", "Se", "Se", "Se", "Pd", "Pd", "Se", "Se", "Se", "Se", "Pd", "Pd", "Se", "Se", "O", "O", "O", "O", "O", "O", "O", "O", "O", "O", "O", "O", "O", "O", "O", "O", "O", "O", "O", "O", "O", "O", "O", "O", "Ru", "Ru", "Ru", "Ru", "Ru", "Ru", "Ru", "Ru", "Ru", "Ru", "Ru", "Ru", "Ru", "Ru", "Ru", "Ru", "O", "O", "O", "O", "O", "O", "O", "O", "O", "O", "O", "O", "O", "O", "O", "O", "O", "O", "O", "O", "O", "O", "O", "O", "O", "O", "O", "O", "O", "O", "O", "O", "Ru", "Ru", "Ru", "Ru", "Ru", "Ru", "Ru", "Ru", "Ru", "Ru", "Ru", "Ru", "Ru", "Ru", "Ru", "Ru", "O", "O", "O", "O", "O", "O", "O", "O", "O", "O", "O", "O", "O", "O", "O", "O", "O", "O", "O", "O", "O", "O", "O", "O", "O", "O", "O", "O", "O", "O", "O", "O", "Ru", "Ru", "Ru", "Ru", "Ru", "Ru", "Ru", "Ru", "Ru", "Ru", "Ru", "Ru", "Ru", "Ru", "Ru", "Ru", "O", "O", "O", "O", "O", "O", "O", "O"], "positions_A": [[-28.612, -10.991, 18.609], [-27.091, -8.065, 18.735], [-26.33, -10.312, 18.178], [-23.452, -7.404, 18.483], [-25.564, -6.758, 17.48], [-24.04, -9.653, 17.821], [-28.663, -5.15, 18.248], [-27.055, -2.33, 18.532], [-26.343, -4.522, 17.868], [-23.414, -1.628, 18.078], [-25.549, -0.915, 17.353], [-24.006, -3.945, 17.484], [-22.709, -11.052, 19.236], [-21.167, -8.102, 18.976], [-20.74, -10.313, 18.026], [-17.905, -7.318, 17.765], [-20.252, -6.633, 17.299], [-18.678, -9.428, 16.915], [-22.865, -5.156, 19.178], [-21.249, -2.209, 19.034], [-20.688, -4.44, 18.285], [-17.752, -1.555, 18.413], [-19.944, -0.842, 17.564], [-18.428, -3.727, 17.634], [-17.192, -5.268, 18.924], [-15.54, -2.432, 19.068], [-15.104, -4.526, 17.873], [-12.278, -1.58, 17.597], [-14.631, -0.917, 17.173], [-12.911, -3.856, 16.933], [-11.26, -1.44, 15.453], [-8.548, 4.408, 15.649], [-8.456, -2.977, 15.527], [-5.565, 2.982, 15.476], [-5.626, -4.364, 15.44], [-2.857, 1.418, 15.452], [-2.775, -5.804, 15.518], [-0.035, -0.016, 15.506], [-11.796, 1.038, 14.327], [-14.682, -4.776, 14.375], [-8.992, -0.389, 14.373], [-11.829, -6.229, 14.407], [-6.181, -1.835, 14.399], [-9.0, -7.688, 14.355], [-3.389, -3.31, 14.342], [-6.198, -9.153, 14.384], [-13.57, -2.501, 14.356], [-10.717, 3.293, 14.392], [-10.716, -4.019, 14.395], [-7.887, 1.856, 14.378], [-7.905, -5.476, 14.382], [-5.088, 0.381, 14.392], [-5.09, -6.916, 14.372], [-2.251, -1.111, 14.372], [-12.67, -0.731, 14.334], [-9.936, 5.131, 14.352], [-9.856, -2.226, 14.406], [-6.999, 3.653, 14.374], [-7.051, -3.654, 14.393], [-4.228, 2.195, 14.397], [-4.243, -5.096, 14.353], [-1.413, 0.7, 14.378], [-9.852, 1.447, 14.282], [-12.697, -4.372, 14.362], [-7.037, 0.002, 14.274], [-9.869, -5.851, 14.284], [-4.211, -1.46, 14.303], [-7.049, -7.312, 14.274], [-1.395, -2.977, 14.337], [-4.239, -8.765, 14.275], [-11.283, -1.462, 13.134], [-8.462, 4.385, 13.134], [-8.462, -2.923, 13.134], [-5.642, 2.923, 13.134], [-5.642, -4.385, 13.134], [-2.821, 1.462, 13.134], [-2.821, -5.847, 13.134], [0.0, 0.0, 13.134], [-12.694, -4.385, 12.418], [-9.873, 1.462, 12.418], [-9.873, -5.847, 12.418], [-7.052, 0.0, 12.418], [-7.052, -7.308, 12.418], [-4.231, -1.462, 12.418], [-4.231, -8.77, 12.418], [-1.41, -2.923, 12.418], [-13.242, -1.868, 11.219], [-10.422, 3.978, 11.219], [-10.422, -3.33, 11.219], [-7.601, 2.516, 11.219], [-7.601, -4.792, 11.219], [-4.78, 1.055, 11.219], [-4.78, -6.253, 11.219], [-1.959, -0.407, 11.219], [-14.965, -5.44, 11.219], [-12.145, 0.407, 11.219], [-12.145, -6.901, 11.219], [-9.324, -1.055, 11.219], [-9.324, -8.363, 11.219], [-6.503, -2.516, 11.219], [-6.503, -9.825, 11.219], [-3.682, -3.978, 11.219], [-14.104, -3.654, 11.221], [-11.283, 2.192, 11.221], [-11.283, -5.116, 11.221], [-8.462, 0.731, 11.221], [-8.462, -6.577, 11.221], [-5.642, -0.731, 11.221], [-5.642, -8.039, 11.221], [-2.821, -2.192, 11.221], [-11.283, -1.462, 11.221], [-8.462, 4.385, 11.221], [-8.462, -2.923, 11.221], [-5.642, 2.923, 11.221], [-5.642, -4.385, 11.221], [-2.821, 1.462, 11.221], [-2.821, -5.847, 11.221], [0.0, 0.0, 11.221], [-12.694, -4.385, 9.991], [-9.873, 1.462, 9.991], [-9.873, -5.847, 9.991], [-7.052, 0.0, 9.991], [-7.052, -7.308, 9.991], [-4.231, -1.462, 9.991], [-4.231, -8.77, 9.991], [-1.41, -2.923, 9.991], [-8.462, 4.385, 9.343], [-11.283, -1.462, 9.343], [-5.642, 2.923, 9.343], [-8.462, -2.923, 9.343], [-2.821, 1.462, 9.343], [-5.642, -4.385, 9.343], [0.0, 0.0, 9.343], [-2.821, -5.847, 9.343], [-14.653, -4.792, 8.035], [-11.832, 1.055, 8.035], [-11.832, -6.253, 8.035], [-9.011, -0.407, 8.035], [-9.011, -7.715, 8.035], [-6.19, -1.868, 8.035], [-6.19, -9.177, 8.035], [-3.37, -3.33, 8.035], [-10.734, 3.33, 8.035], [-13.555, -2.516, 8.035], [-7.914, 1.868, 8.035], [-10.734, -3.978, 8.035], [-5.093, 0.407, 8.035], [-7.914, -5.44, 8.035], [-2.272, -1.055, 8.035], [-5.093, -6.901, 8.035], [-9.873, 5.116, 8.098], [-12.694, -0.731, 8.098], [-7.052, 3.654, 8.098], [-9.873, -2.192, 8.098], [-4.231, 2.192, 8.098], [-7.052, -3.654, 8.098], [-1.41, 0.731, 8.098], [-4.231, -5.116, 8.098], [-12.694, -4.385, 8.098], [-9.873, 1.462, 8.098], [-9.873, -5.847, 8.098], [-7.052, 0.0, 8.098], [-7.052, -7.308, 8.098], [-4.231, -1.462, 8.098], [-4.231, -8.77, 8.098], [-1.41, -2.923, 8.098], [-8.462, 4.385, 7.037], [-11.283, -1.462, 7.037], [-5.642, 2.923, 7.037], [-8.462, -2.923, 7.037], [-2.821, 1.462, 7.037], [-5.642, -4.385, 7.037], [0.0, 0.0, 7.037], [-2.821, -5.847, 7.037]]}}, {"contact_thickness": "12 planes", "contact_strains": [0.0402, 0.0106], "area_A2": 164.92, "weight": 0.5, "values": {"electron_barrier_eV": 1.446, "hole_barrier_eV": 0.799, "work_function_of_slab_underside_eV": 5.526, "vacuum_level_change_on_adding_sheet_eV": -0.277, "rigid_work_of_separation_J_per_m2": 0.562, "spacing_between_outer_planes_A": 1.975}, "largest_force_eV_per_A": 0.028, "structure_from_learned_potential": {"cell_A": [[-11.283, 5.847, 0.0], [-5.642, -11.693, 0.0], [0.0, 0.0, 29.348]], "symbols": ["Se", "Se", "Pd", "Pd", "Se", "Se", "Se", "Se", "Pd", "Pd", "Se", "Se", "Se", "Se", "Pd", "Pd", "Se", "Se", "Se", "Se", "Pd", "Pd", "Se", "Se", "Se", "Se", "Pd", "Pd", "Se", "Se", "O", "O", "O", "O", "O", "O", "O", "O", "O", "O", "O", "O", "O", "O", "O", "O", "O", "O", "O", "O", "O", "O", "O", "O", "Ru", "Ru", "Ru", "Ru", "Ru", "Ru", "Ru", "Ru", "Ru", "Ru", "Ru", "Ru", "Ru", "Ru", "Ru", "Ru", "O", "O", "O", "O", "O", "O", "O", "O", "O", "O", "O", "O", "O", "O", "O", "O", "O", "O", "O", "O", "O", "O", "O", "O", "O", "O", "O", "O", "O", "O", "O", "O", "Ru", "Ru", "Ru", "Ru", "Ru", "Ru", "Ru", "Ru", "Ru", "Ru", "Ru", "Ru", "Ru", "Ru", "Ru", "Ru", "O", "O", "O", "O", "O", "O", "O", "O", "O", "O", "O", "O", "O", "O", "O", "O", "O", "O", "O", "O", "O", "O", "O", "O", "O", "O", "O", "O", "O", "O", "O", "O", "Ru", "Ru", "Ru", "Ru", "Ru", "Ru", "Ru", "Ru", "Ru", "Ru", "Ru", "Ru", "Ru", "Ru", "Ru", "Ru", "O", "O", "O", "O", "O", "O", "O", "O", "O", "O", "O", "O", "O", "O", "O", "O", "O", "O", "O", "O", "O", "O", "O", "O", "O", "O", "O", "O", "O", "O", "O", "O", "Ru", "Ru", "Ru", "Ru", "Ru", "Ru", "Ru", "Ru", "Ru", "Ru", "Ru", "Ru", "Ru", "Ru", "Ru", "Ru", "O", "O", "O", "O", "O", "O", "O", "O"], "positions_A": [[-26.088, -11.825, 22.253], [-24.512, -8.882, 22.164], [-23.875, -11.126, 21.468], [-21.01, -8.221, 21.468], [-23.221, -7.552, 20.694], [-21.601, -10.494, 20.86], [-26.209, -5.98, 21.779], [-24.652, -3.117, 22.102], [-23.916, -5.31, 21.326], [-21.04, -2.388, 21.564], [-23.245, -1.682, 20.874], [-21.656, -4.619, 20.817], [-20.292, -11.848, 22.32], [-18.738, -8.952, 22.035], [-18.241, -11.191, 21.155], [-15.465, -8.22, 21.072], [-17.731, -7.539, 20.378], [-16.063, -10.424, 20.181], [-20.393, -5.998, 22.264], [-18.762, -3.044, 22.099], [-18.258, -5.28, 21.316], [-15.404, -2.333, 21.438], [-17.632, -1.605, 20.54], [-16.029, -4.529, 20.652], [-14.902, -6.049, 22.072], [-13.258, -3.088, 22.348], [-12.65, -5.315, 21.499], [-9.798, -2.44, 21.266], [-12.064, -1.846, 20.6], [-10.404, -4.723, 20.662], [-11.249, -1.364, 18.634], [-8.477, 4.355, 18.62], [-8.468, -2.927, 18.616], [-5.659, 2.838, 18.619], [-5.643, -4.354, 18.626], [-2.781, 1.508, 18.608], [-2.816, -5.842, 18.608], [-0.024, -0.095, 18.608], [-11.868, 1.112, 17.494], [-14.647, -4.765, 17.547], [-8.988, -0.388, 17.529], [-11.833, -6.219, 17.561], [-6.19, -1.831, 17.523], [-9.007, -7.662, 17.565], [-3.365, -3.274, 17.556], [-6.159, -9.15, 17.537], [-13.543, -2.556, 17.551], [-10.732, 3.276, 17.514], [-10.748, -4.004, 17.533], [-7.922, 1.801, 17.56], [-7.916, -5.487, 17.561], [-5.088, 0.358, 17.551], [-5.074, -6.949, 17.54], [-2.294, -1.075, 17.518], [-12.706, -0.7, 17.5], [-9.863, 5.089, 17.522], [-9.856, -2.191, 17.521], [-7.066, 3.624, 17.54], [-7.065, -3.658, 17.552], [-4.214, 2.207, 17.546], [-4.222, -5.111, 17.528], [-1.416, 0.732, 17.522], [-9.89, 1.428, 17.498], [-12.696, -4.391, 17.422], [-7.047, -0.006, 17.422], [-9.876, -5.835, 17.442], [-4.236, -1.461, 17.418], [-7.034, -7.32, 17.466], [-1.41, -2.894, 17.443], [-4.212, -8.776, 17.424], [-11.283, -1.462, 16.274], [-8.462, 4.385, 16.274], [-8.462, -2.923, 16.274], [-5.642, 2.923, 16.274], [-5.642, -4.385, 16.274], [-2.821, 1.462, 16.274], [-2.821, -5.847, 16.274], [0.0, 0.0, 16.274], [-12.694, -4.385, 15.564], [-9.873, 1.462, 15.564], [-9.873, -5.847, 15.564], [-7.052, 0.0, 15.564], [-7.052, -7.308, 15.564], [-4.231, -1.462, 15.564], [-4.231, -8.77, 15.564], [-1.41, -2.923, 15.564], [-13.242, -1.868, 14.35], [-10.422, 3.978, 14.35], [-10.422, -3.33, 14.35], [-7.601, 2.516, 14.35], [-7.601, -4.792, 14.35], [-4.78, 1.055, 14.35], [-4.78, -6.253, 14.35], [-1.959, -0.407, 14.35], [-14.965, -5.44, 14.35], [-12.145, 0.407, 14.35], [-12.145, -6.901, 14.35], [-9.324, -1.055, 14.35], [-9.324, -8.363, 14.35], [-6.503, -2.516, 14.35], [-6.503, -9.825, 14.35], [-3.682, -3.978, 14.35], [-14.104, -3.654, 14.356], [-11.283, 2.192, 14.356], [-11.283, -5.116, 14.356], [-8.462, 0.731, 14.356], [-8.462, -6.577, 14.356], [-5.642, -0.731, 14.356], [-5.642, -8.039, 14.356], [-2.821, -2.192, 14.356], [-11.283, -1.462, 14.356], [-8.462, 4.385, 14.356], [-8.462, -2.923, 14.356], [-5.642, 2.923, 14.356], [-5.642, -4.385, 14.356], [-2.821, 1.462, 14.356], [-2.821, -5.847, 14.356], [0.0, 0.0, 14.356], [-12.694, -4.385, 13.151], [-9.873, 1.462, 13.151], [-9.873, -5.847, 13.151], [-7.052, 0.0, 13.151], [-7.052, -7.308, 13.151], [-4.231, -1.462, 13.151], [-4.231, -8.77, 13.151], [-1.41, -2.923, 13.151], [-8.462, 4.385, 12.415], [-11.283, -1.462, 12.415], [-5.642, 2.923, 12.415], [-8.462, -2.923, 12.415], [-2.821, 1.462, 12.415], [-5.642, -4.385, 12.415], [0.0, 0.0, 12.415], [-2.821, -5.847, 12.415], [-14.653, -4.792, 11.218], [-11.832, 1.055, 11.218], [-11.832, -6.253, 11.218], [-9.011, -0.407, 11.218], [-9.011, -7.715, 11.218], [-6.19, -1.868, 11.218], [-6.19, -9.177, 11.218], [-3.37, -3.33, 11.218], [-10.734, 3.33, 11.218], [-13.555, -2.516, 11.218], [-7.914, 1.868, 11.218], [-10.734, -3.978, 11.218], [-5.093, 0.407, 11.218], [-7.914, -5.44, 11.218], [-2.272, -1.055, 11.218], [-5.093, -6.901, 11.218], [-9.873, 5.116, 11.21], [-12.694, -0.731, 11.21], [-7.052, 3.654, 11.21], [-9.873, -2.192, 11.21], [-4.231, 2.192, 11.21], [-7.052, -3.654, 11.21], [-1.41, 0.731, 11.21], [-4.231, -5.116, 11.21], [-12.694, -4.385, 11.21], [-9.873, 1.462, 11.21], [-9.873, -5.847, 11.21], [-7.052, 0.0, 11.21], [-7.052, -7.308, 11.21], [-4.231, -1.462, 11.21], [-4.231, -8.77, 11.21], [-1.41, -2.923, 11.21], [-8.462, 4.385, 9.976], [-11.283, -1.462, 9.976], [-5.642, 2.923, 9.976], [-8.462, -2.923, 9.976], [-2.821, 1.462, 9.976], [-5.642, -4.385, 9.976], [0.0, 0.0, 9.976], [-2.821, -5.847, 9.976], [-9.873, 1.462, 9.313], [-12.694, -4.385, 9.313], [-7.052, 0.0, 9.313], [-9.873, -5.847, 9.313], [-4.231, -1.462, 9.313], [-7.052, -7.308, 9.313], [-1.41, -2.923, 9.313], [-4.231, -8.77, 9.313], [-10.422, 3.978, 7.997], [-13.242, -1.868, 7.997], [-7.601, 2.516, 7.997], [-10.422, -3.33, 7.997], [-4.78, 1.055, 7.997], [-7.601, -4.792, 7.997], [-1.959, -0.407, 7.997], [-4.78, -6.253, 7.997], [-12.145, 0.407, 7.997], [-14.965, -5.44, 7.997], [-9.324, -1.055, 7.997], [-12.145, -6.901, 7.997], [-6.503, -2.516, 7.997], [-9.324, -8.363, 7.997], [-3.682, -3.978, 7.997], [-6.503, -9.825, 7.997], [-11.283, 2.192, 8.073], [-14.104, -3.654, 8.073], [-8.462, 0.731, 8.073], [-11.283, -5.116, 8.073], [-5.642, -0.731, 8.073], [-8.462, -6.577, 8.073], [-2.821, -2.192, 8.073], [-5.642, -8.039, 8.073], [-8.462, 4.385, 8.073], [-11.283, -1.462, 8.073], [-5.642, 2.923, 8.073], [-8.462, -2.923, 8.073], [-2.821, 1.462, 8.073], [-5.642, -4.385, 8.073], [0.0, 0.0, 8.073], [-2.821, -5.847, 8.073], [-9.873, 1.462, 7.0], [-12.694, -4.385, 7.0], [-7.052, 0.0, 7.0], [-9.873, -5.847, 7.0], [-4.231, -1.462, 7.0], [-7.052, -7.308, 7.0], [-1.41, -2.923, 7.0], [-4.231, -8.77, 7.0]]}, "structure_after_dft": {"cell_A": [[-11.283, 5.847, 0.0], [-5.642, -11.693, 0.0], [0.0, 0.0, 29.348]], "symbols": ["Se", "Se", "Pd", "Pd", "Se", "Se", "Se", "Se", "Pd", "Pd", "Se", "Se", "Se", "Se", "Pd", "Pd", "Se", "Se", "Se", "Se", "Pd", "Pd", "Se", "Se", "Se", "Se", "Pd", "Pd", "Se", "Se", "O", "O", "O", "O", "O", "O", "O", "O", "O", "O", "O", "O", "O", "O", "O", "O", "O", "O", "O", "O", "O", "O", "O", "O", "Ru", "Ru", "Ru", "Ru", "Ru", "Ru", "Ru", "Ru", "Ru", "Ru", "Ru", "Ru", "Ru", "Ru", "Ru", "Ru", "O", "O", "O", "O", "O", "O", "O", "O", "O", "O", "O", "O", "O", "O", "O", "O", "O", "O", "O", "O", "O", "O", "O", "O", "O", "O", "O", "O", "O", "O", "O", "O", "Ru", "Ru", "Ru", "Ru", "Ru", "Ru", "Ru", "Ru", "Ru", "Ru", "Ru", "Ru", "Ru", "Ru", "Ru", "Ru", "O", "O", "O", "O", "O", "O", "O", "O", "O", "O", "O", "O", "O", "O", "O", "O", "O", "O", "O", "O", "O", "O", "O", "O", "O", "O", "O", "O", "O", "O", "O", "O", "Ru", "Ru", "Ru", "Ru", "Ru", "Ru", "Ru", "Ru", "Ru", "Ru", "Ru", "Ru", "Ru", "Ru", "Ru", "Ru", "O", "O", "O", "O", "O", "O", "O", "O", "O", "O", "O", "O", "O", "O", "O", "O", "O", "O", "O", "O", "O", "O", "O", "O", "O", "O", "O", "O", "O", "O", "O", "O", "Ru", "Ru", "Ru", "Ru", "Ru", "Ru", "Ru", "Ru", "Ru", "Ru", "Ru", "Ru", "Ru", "Ru", "Ru", "Ru", "O", "O", "O", "O", "O", "O", "O", "O"], "positions_A": [[-26.053, -11.832, 22.18], [-24.517, -8.896, 22.106], [-23.853, -11.124, 21.382], [-20.982, -8.208, 21.454], [-23.187, -7.543, 20.668], [-21.57, -10.464, 20.847], [-26.204, -5.992, 21.701], [-24.677, -3.138, 22.054], [-23.912, -5.319, 21.281], [-21.033, -2.381, 21.524], [-23.25, -1.675, 20.872], [-21.664, -4.604, 20.793], [-20.268, -11.871, 22.27], [-18.711, -8.97, 21.978], [-18.248, -11.199, 21.076], [-15.445, -8.218, 20.954], [-17.73, -7.548, 20.284], [-16.062, -10.425, 20.112], [-20.339, -5.993, 22.196], [-18.745, -3.043, 21.98], [-18.242, -5.271, 21.188], [-15.381, -2.325, 21.337], [-17.618, -1.584, 20.423], [-15.993, -4.504, 20.554], [-14.923, -6.056, 22.015], [-13.28, -3.108, 22.32], [-12.663, -5.316, 21.492], [-9.789, -2.451, 21.182], [-12.065, -1.863, 20.547], [-10.429, -4.729, 20.623], [-11.247, -1.349, 18.642], [-8.488, 4.324, 18.606], [-8.463, -2.916, 18.596], [-5.656, 2.844, 18.58], [-5.66, -4.373, 18.591], [-2.787, 1.49, 18.594], [-2.812, -5.82, 18.582], [-0.024, -0.099, 18.589], [-11.861, 1.098, 17.468], [-14.648, -4.781, 17.508], [-9.0, -0.395, 17.501], [-11.834, -6.231, 17.531], [-6.192, -1.843, 17.493], [-9.003, -7.674, 17.544], [-3.369, -3.282, 17.53], [-6.167, -9.162, 17.51], [-13.535, -2.541, 17.519], [-10.731, 3.293, 17.49], [-10.745, -3.986, 17.501], [-7.923, 1.81, 17.539], [-7.918, -5.477, 17.543], [-5.089, 0.366, 17.524], [-5.071, -6.94, 17.506], [-2.289, -1.062, 17.486], [-12.695, -0.704, 17.482], [-9.864, 5.092, 17.499], [-9.87, -2.185, 17.51], [-7.066, 3.623, 17.522], [-7.075, -3.663, 17.537], [-4.205, 2.209, 17.529], [-4.228, -5.119, 17.511], [-1.406, 0.735, 17.508], [-9.884, 1.436, 17.475], [-12.693, -4.391, 17.404], [-7.053, -0.011, 17.408], [-9.876, -5.837, 17.429], [-4.235, -1.458, 17.398], [-7.033, -7.319, 17.464], [-1.411, -2.894, 17.428], [-4.214, -8.779, 17.412], [-11.283, -1.462, 16.258], [-8.462, 4.385, 16.258], [-8.462, -2.923, 16.258], [-5.642, 2.923, 16.258], [-5.642, -4.385, 16.258], [-2.821, 1.462, 16.258], [-2.821, -5.847, 16.258], [0.0, 0.0, 16.258], [-12.694, -4.385, 15.554], [-9.873, 1.462, 15.554], [-9.873, -5.847, 15.554], [-7.052, 0.0, 15.554], [-7.052, -7.308, 15.554], [-4.231, -1.462, 15.554], [-4.231, -8.77, 15.554], [-1.41, -2.923, 15.554], [-13.242, -1.868, 14.356], [-10.422, 3.978, 14.356], [-10.422, -3.33, 14.356], [-7.601, 2.516, 14.356], [-7.601, -4.792, 14.356], [-4.78, 1.055, 14.356], [-4.78, -6.253, 14.356], [-1.959, -0.407, 14.356], [-14.965, -5.44, 14.356], [-12.145, 0.407, 14.356], [-12.145, -6.901, 14.356], [-9.324, -1.055, 14.356], [-9.324, -8.363, 14.356], [-6.503, -2.516, 14.356], [-6.503, -9.825, 14.356], [-3.682, -3.978, 14.356], [-14.104, -3.654, 14.357], [-11.283, 2.192, 14.357], [-11.283, -5.116, 14.357], [-8.462, 0.731, 14.357], [-8.462, -6.577, 14.357], [-5.642, -0.731, 14.357], [-5.642, -8.039, 14.357], [-2.821, -2.192, 14.357], [-11.283, -1.462, 14.357], [-8.462, 4.385, 14.357], [-8.462, -2.923, 14.357], [-5.642, 2.923, 14.357], [-5.642, -4.385, 14.357], [-2.821, 1.462, 14.357], [-2.821, -5.847, 14.357], [0.0, 0.0, 14.357], [-12.694, -4.385, 13.15], [-9.873, 1.462, 13.15], [-9.873, -5.847, 13.15], [-7.052, 0.0, 13.15], [-7.052, -7.308, 13.15], [-4.231, -1.462, 13.15], [-4.231, -8.77, 13.15], [-1.41, -2.923, 13.15], [-8.462, 4.385, 12.429], [-11.283, -1.462, 12.429], [-5.642, 2.923, 12.429], [-8.462, -2.923, 12.429], [-2.821, 1.462, 12.429], [-5.642, -4.385, 12.429], [0.0, 0.0, 12.429], [-2.821, -5.847, 12.429], [-14.653, -4.792, 11.222], [-11.832, 1.055, 11.222], [-11.832, -6.253, 11.222], [-9.011, -0.407, 11.222], [-9.011, -7.715, 11.222], [-6.19, -1.868, 11.222], [-6.19, -9.177, 11.222], [-3.37, -3.33, 11.222], [-10.734, 3.33, 11.222], [-13.555, -2.516, 11.222], [-7.914, 1.868, 11.222], [-10.734, -3.978, 11.222], [-5.093, 0.407, 11.222], [-7.914, -5.44, 11.222], [-2.272, -1.055, 11.222], [-5.093, -6.901, 11.222], [-9.873, 5.116, 11.222], [-12.694, -0.731, 11.222], [-7.052, 3.654, 11.222], [-9.873, -2.192, 11.222], [-4.231, 2.192, 11.222], [-7.052, -3.654, 11.222], [-1.41, 0.731, 11.222], [-4.231, -5.116, 11.222], [-12.694, -4.385, 11.222], [-9.873, 1.462, 11.222], [-9.873, -5.847, 11.222], [-7.052, 0.0, 11.222], [-7.052, -7.308, 11.222], [-4.231, -1.462, 11.222], [-4.231, -8.77, 11.222], [-1.41, -2.923, 11.222], [-8.462, 4.385, 9.995], [-11.283, -1.462, 9.995], [-5.642, 2.923, 9.995], [-8.462, -2.923, 9.995], [-2.821, 1.462, 9.995], [-5.642, -4.385, 9.995], [0.0, 0.0, 9.995], [-2.821, -5.847, 9.995], [-9.873, 1.462, 9.347], [-12.694, -4.385, 9.347], [-7.052, 0.0, 9.347], [-9.873, -5.847, 9.347], [-4.231, -1.462, 9.347], [-7.052, -7.308, 9.347], [-1.41, -2.923, 9.347], [-4.231, -8.77, 9.347], [-10.422, 3.978, 8.038], [-13.242, -1.868, 8.038], [-7.601, 2.516, 8.038], [-10.422, -3.33, 8.038], [-4.78, 1.055, 8.038], [-7.601, -4.792, 8.038], [-1.959, -0.407, 8.038], [-4.78, -6.253, 8.038], [-12.145, 0.407, 8.038], [-14.965, -5.44, 8.038], [-9.324, -1.055, 8.038], [-12.145, -6.901, 8.038], [-6.503, -2.516, 8.038], [-9.324, -8.363, 8.038], [-3.682, -3.978, 8.038], [-6.503, -9.825, 8.038], [-11.283, 2.192, 8.106], [-14.104, -3.654, 8.106], [-8.462, 0.731, 8.106], [-11.283, -5.116, 8.106], [-5.642, -0.731, 8.106], [-8.462, -6.577, 8.106], [-2.821, -2.192, 8.106], [-5.642, -8.039, 8.106], [-8.462, 4.385, 8.106], [-11.283, -1.462, 8.106], [-5.642, 2.923, 8.106], [-8.462, -2.923, 8.106], [-2.821, 1.462, 8.106], [-5.642, -4.385, 8.106], [0.0, 0.0, 8.106], [-2.821, -5.847, 8.106], [-9.873, 1.462, 7.042], [-12.694, -4.385, 7.042], [-7.052, 0.0, 7.042], [-9.873, -5.847, 7.042], [-4.231, -1.462, 7.042], [-7.052, -7.308, 7.042], [-1.41, -2.923, 7.042], [-4.231, -8.77, 7.042]]}}], "notes_on_the_results": {"notes": ["in the first cell, the atoms of the sheet's lowest plane lie from 1.41 to 2.32 Å over the contact's top plane, and the barriers are means over places that differ by up to 0.37 eV", "in the second cell, the atoms of the sheet's lowest plane lie from 1.51 to 2.27 Å over the contact's top plane, and the barriers are means over places that differ by up to 0.17 eV", "some of the sheet's atoms lie about a bond's length from the contact's, so mixed states may lie in its gap"]}, "run_times": ["starting structure from the learned potential PET-MAD, 2 runs (174 to 222 atoms): 134 to 188 s each on 16 vCPUs (AMD EPYC).", "r²SCAN+rVV10 relaxation in our DFT code, 2 runs (174 to 222 atoms): 887 to 957 s each on 60 vCPUs (AMD EPYC).", "r²SCAN+rVV10 single point in our DFT code, 2 runs (174 to 222 atoms): 196 to 260 s each on 60 vCPUs (AMD EPYC).", "r²SCAN+rVV10 single points on the whole and its two parts in our DFT code, 2 runs (174 to 222 atoms): 322 to 712 s each on 60 vCPUs (AMD EPYC)."]}